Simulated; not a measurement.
{"material": "amorphous Zr₆₅Ta₃₅ oxide", "family": "amorphous high-κ oxides", "design": {"base": "Ta", "second": "Zr", "second_percent": 65, "third": null, "third_percent": 0, "fourth": null, "fourth_percent": 0, "nitrogen": 0}, "nominal_atomic_percent": {"O": 68.5, "Ta": 11.02, "Zr": 20.47}, "method": "One cell of this glass, which learned potentials quenched from the melt and DFT then relaxed. One cell's values scatter about the glass's. Springs kept the hot anions from pairing. So fast a quench leaves more disorder than a real glass has, and the composition may really crystallise or unmix. VASP then calculated the cells in r²SCAN+rVV10 at one k-point, without spin. A cell counts as relaxed if no force is over 0.15 eV/Å. A learned potential proposes how the ions follow a strain or a field, and directions in which it slides are pinned. That can leave one cell's modulus a fifth too high. The moduli are Voigt's averages, an upper bound. Neighbours are counted within 1.32 times the cation's usual distance to its three nearest anions, and their means are over the cations. The mean bond length averages each kind of bond's median. The formation energy is from the elements' crystals and molecules, whose runs had their own cutoff and k-meshes, with no correction. The electrons' responses are plain r²SCAN's. The spectrum is of independent electrons on a finer mesh, with the empty bands raised by HSE06's shift. Tauc's line is fitted where α is 30,000 to 200,000 per cm, and no gap is given where it ends well below the cells' lowest transitions. The index is at 633 nm, from ε∞ in a finite field, with that spectrum's dispersion.", "check_against_measurements": {"summary": "Against measurements on dense films and bulk glasses of oxides and oxynitrides, this method's mean error, and its root-mean-square error in a change, were: density 1% low and 5% (45 cases); Young's modulus 18% low and 21% (29 cases); index 1% high and 3% (34 cases); dielectric constant κ 3% low and 37% (76 cases); Tauc gap 13% low and 23% (31 cases, and 1 with no value). Over amorphous materials of all sorts, they were 1% high and 2% for 50 bond lengths, and 1% high and 13% for 53 coordination numbers. No formation energy or thermal conductivity was compared.", "properties": {"density": {"bar": "met", "least_change_taken_as_resolved": "12%"}, "Young's modulus": {"bar": "missed, with an error in a change of 21% (23% among films), against a bar of 11% and 64% for predicting no change", "least_change_taken_as_resolved": "26%"}, "refractive index": {"bar": "missed, with an error in a change of 4.1% among films, against a bar of 3.5% and 19% for predicting no change", "least_change_taken_as_resolved": "7%"}, "dielectric constant κ": {"bar": "missed, with an error in a change of 37% (45% among films), against a bar of 15% and 90% for predicting no change", "least_change_taken_as_resolved": "57%"}, "Tauc gap": {"bar": "missed, with an error in a change of 23%, against a bar of 9% and 39% for predicting no change", "least_change_taken_as_resolved": "26%"}, "mean bond length": {"bar": "missed, with an error in a change of 2.7% among films, against a bar of 2% and 22% for predicting no change", "least_change_taken_as_resolved": "4%"}, "mean coordination number": {"bar": "missed, with an error in a change of 13% (15% among films), against a bar of 10% and 69% for predicting no change", "least_change_taken_as_resolved": "17%"}}}, "known_limit": "In the comparison with measurements, five of nine films with much La or Zr had a calculated κ of 1.6 to 1.8 times the measured one, though two of LaLuO₃ had a third too little. So a rise in κ that comes from adding either may not be real.", "atoms_in_the_cell": {"O": 70, "Ta": 12, "Zr": 20}, "density_g_per_cm3": 6.487, "youngs_modulus_gpa": 123.264, "mean_coordination": 6.219, "mean_bond_length_angstrom": 2.077, "formation_energy_ev_per_atom": -3.412, "static_dielectric_constant": 21.4, "refractive_index": 2.162, "tauc_gap_ev": 4.959, "bulk_modulus_gpa": 103.774, "shear_modulus_gpa": 47.335, "electronic_dielectric_constant": 4.502, "hse06_gap_between_levels_at_gamma_ev": 4.864, "failures": [], "structure_from_the_learned_potential": {"cubic_cell_side_angstrom": 10.97, "positions_angstrom": {"O": [[0.373, 10.299, 8.039], [4.224, 5.868, 8.266], [9.49, 3.376, 2.943], [1.521, 1.498, 6.766], [10.854, 9.352, 10.953], [7.736, 2.277, 0.378], [3.336, 3.672, 9.012], [10.061, 2.698, 6.096], [1.332, 6.314, 2.052], [10.22, 7.878, 8.003], [10.466, 0.459, 3.219], [7.738, 7.372, 1.73], [8.604, 8.953, 4.028], [0.631, 2.703, 4.15], [3.465, 8.762, 1.759], [7.874, 0.799, 3.335], [3.744, 0.455, 7.75], [10.551, 6.889, 10.631], [4.102, 1.802, 3.281], [4.031, 6.421, 2.916], [6.489, 10.87, 7.633], [6.208, 10.68, 4.783], [2.65, 4.211, 6.173], [3.352, 4.968, 0.684], [10.062, 3.0, 9.513], [4.902, 7.289, 0.219], [4.938, 4.358, 4.315], [1.747, 1.564, 9.732], [2.196, 7.611, 4.361], [6.95, 10.945, 10.285], [6.157, 8.397, 3.465], [3.839, 2.424, 0.818], [9.866, 6.499, 2.872], [2.463, 9.629, 9.177], [5.759, 0.034, 2.25], [4.363, 9.23, 6.114], [2.33, 7.619, 10.619], [4.299, 10.879, 0.156], [7.467, 5.025, 3.593], [2.034, 7.214, 7.818], [0.548, 3.788, 0.927], [1.666, 0.288, 1.47], [4.989, 1.686, 5.652], [8.228, 4.612, 6.579], [10.169, 0.956, 0.326], [0.798, 5.444, 4.661], [7.642, 8.008, 9.968], [8.147, 2.239, 8.155], [10.915, 9.035, 5.627], [6.541, 5.282, 9.451], [3.434, 10.219, 3.931], [1.307, 4.965, 9.799], [8.609, 5.089, 0.554], [8.675, 9.819, 1.51], [9.477, 6.83, 5.4], [5.714, 3.92, 6.961], [9.371, 5.339, 8.623], [7.986, 8.715, 7.205], [6.023, 4.89, 1.336], [2.496, 4.147, 3.099], [5.613, 2.553, 9.664], [5.207, 8.777, 8.849], [6.131, 2.596, 2.244], [0.038, 8.842, 2.494], [9.287, 0.24, 5.914], [0.432, 4.193, 7.399], [6.891, 6.44, 5.67], [7.272, 2.724, 4.774], [8.94, 10.445, 8.806], [4.175, 6.782, 5.675]], "Ta": [[10.868, 10.706, 1.541], [7.219, 9.54, 8.951], [1.978, 0.398, 8.354], [7.424, 9.914, 2.944], [5.263, 4.146, 8.721], [5.12, 0.003, 6.463], [6.566, 4.512, 5.302], [2.95, 6.763, 1.296], [9.788, 9.763, 6.916], [9.358, 3.544, 7.7], [5.92, 1.455, 3.954], [1.083, 3.081, 5.932]], "Zr": [[5.781, 1.431, 0.33], [0.368, 4.453, 2.887], [8.664, 6.694, 7.157], [0.188, 7.629, 4.201], [10.301, 4.858, 10.428], [8.776, 1.29, 9.922], [2.897, 5.59, 4.545], [9.456, 1.711, 4.336], [7.804, 3.79, 1.86], [7.896, 7.005, 3.902], [3.97, 7.697, 7.439], [2.262, 3.304, 10.782], [4.155, 8.397, 4.033], [6.69, 6.441, 0.182], [3.514, 0.129, 2.2], [3.953, 9.023, 10.554], [4.388, 3.89, 2.275], [0.659, 8.34, 9.401], [2.211, 5.174, 8.07], [9.688, 7.873, 1.225]]}}, "structure_relaxed_by_dft": {"cubic_cell_side_angstrom": 10.94, "positions_angstrom": {"O": [[0.392, 10.221, 8.021], [4.187, 5.896, 8.302], [9.451, 3.362, 2.946], [1.533, 1.42, 6.717], [10.852, 9.319, 10.897], [7.73, 2.337, 0.348], [3.337, 3.657, 9.001], [10.054, 2.665, 6.049], [1.292, 6.282, 2.049], [10.146, 7.847, 7.963], [10.453, 0.422, 3.21], [7.647, 7.517, 1.77], [8.574, 8.969, 4.026], [0.651, 2.656, 4.106], [3.45, 8.76, 1.761], [7.85, 0.747, 3.284], [3.792, 0.506, 7.745], [10.549, 6.864, 10.547], [4.103, 1.813, 3.261], [3.996, 6.408, 2.925], [6.506, 10.862, 7.635], [6.2, 10.625, 4.759], [2.647, 4.176, 6.15], [3.33, 4.948, 0.69], [10.061, 2.983, 9.466], [4.867, 7.262, 0.241], [4.916, 4.363, 4.314], [1.767, 1.505, 9.694], [2.17, 7.597, 4.35], [6.953, 10.933, 10.274], [6.109, 8.35, 3.527], [3.834, 2.419, 0.814], [9.778, 6.51, 2.868], [2.568, 9.493, 8.99], [5.731, 0.018, 2.235], [4.329, 9.22, 6.134], [2.31, 7.621, 10.611], [4.288, 10.862, 0.142], [7.442, 5.04, 3.59], [1.943, 7.146, 7.797], [0.535, 3.763, 0.927], [1.668, 0.28, 1.44], [5.018, 1.696, 5.627], [8.23, 4.587, 6.518], [10.15, 0.975, 0.321], [0.771, 5.42, 4.655], [7.686, 8.0, 10.003], [8.12, 2.229, 8.112], [10.912, 9.033, 5.599], [6.551, 5.331, 9.422], [3.419, 10.227, 3.961], [1.294, 4.919, 9.772], [8.609, 5.2, 0.61], [8.721, 9.811, 1.478], [9.416, 6.85, 5.407], [5.694, 3.932, 6.955], [9.338, 5.298, 8.597], [7.932, 8.697, 7.196], [6.018, 4.902, 1.348], [2.486, 4.135, 3.106], [5.629, 2.594, 9.643], [5.247, 8.745, 8.861], [6.133, 2.594, 2.228], [0.032, 8.794, 2.457], [9.234, 0.23, 5.899], [0.447, 4.127, 7.376], [6.833, 6.417, 5.691], [7.269, 2.708, 4.718], [8.934, 10.429, 8.772], [4.109, 6.779, 5.725]], "Ta": [[10.828, 10.657, 1.51], [7.21, 9.509, 8.943], [2.02, 0.36, 8.298], [7.389, 9.82, 2.865], [5.25, 4.189, 8.713], [5.15, 0.011, 6.444], [6.557, 4.493, 5.29], [2.922, 6.741, 1.302], [9.757, 9.714, 6.896], [9.355, 3.518, 7.652], [5.924, 1.434, 3.92], [1.096, 3.018, 5.888]], "Zr": [[5.769, 1.447, 0.32], [0.356, 4.41, 2.886], [8.596, 6.66, 7.165], [0.158, 7.614, 4.182], [10.27, 4.843, 10.401], [8.762, 1.301, 9.878], [2.876, 5.58, 4.555], [9.413, 1.652, 4.306], [7.792, 3.802, 1.853], [7.848, 7.012, 3.928], [3.882, 7.735, 7.483], [2.242, 3.252, 10.749], [4.111, 8.391, 4.083], [6.672, 6.468, 0.212], [3.491, 0.131, 2.204], [3.942, 9.002, 10.546], [4.372, 3.89, 2.287], [0.66, 8.297, 9.33], [2.195, 5.129, 8.041], [9.656, 7.83, 1.177]]}}, "run_times": ["melt and quench on the learned potential PET-MAD-S 1.6 (with VASP's single points, to correct its pressure), 6 runs (98 to 102 atoms): 5,367 to 7,772 s each on 4 vCPUs (AMD EPYC).", "r²SCAN+rVV10 relaxation in VASP, 6 runs (98 to 102 atoms): 266 to 1,012 s each on 16 vCPUs (AMD EPYC, Intel Xeon).", "r²SCAN response to a field in VASP, 4 runs (98 to 102 atoms): 1,154 to 2,426 s each on 16 vCPUs (AMD EPYC, Intel Xeon).", "r²SCAN+rVV10 force constants in VASP, 4 runs (98 to 102 atoms): 425 to 1,110 s each on 16 vCPUs (AMD EPYC, Intel Xeon).", "r²SCAN+rVV10 elastic constants in VASP, 6 runs (98 to 102 atoms): 612 to 1,151 s each on 16 vCPUs (AMD EPYC, Intel Xeon).", "HSE06 levels in VASP, 4 runs (98 to 102 atoms): 190 to 300 s each on 16 vCPUs (AMD EPYC).", "r²SCAN optical spectrum in VASP, 4 runs (98 to 102 atoms): 568 to 972 s each on 16 vCPUs (AMD EPYC, Intel Xeon)."]}